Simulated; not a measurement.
{"series": "Loss of OiPr from MH2(OiPr) as a radical, in the gas", "what_changes": "the central atom, M", "about": "These values are gathered from the members' own records, and the series may have further members that aren't given here. A pair of members is compared in the methods that have both. The methods disagree on it if two put it in opposite orders, each by more than any stated margin, and it's otherwise too close to tell if one is within that margin. Signs are counted likewise. A percentage is null where the mean size is within the margin. Agreement between methods doesn't show that they're right.", "quantities": [{"quantity": "the reaction's enthalpy at 298 K, in kJ/mol", "methods_and_checks": ["Single points, in Gaussian bases, on PBE0-D3(BJ) structures, with shared vibrational and spin–orbit terms. CCSD(T) is in a triple-zeta basis, with MP2's correction to quadruple zeta. A member may never have been made. The check that follows covers only the members that are marked as within it. On 36 measured main-group bond enthalpies (nearly all to H, halogens or alkyls, and none of them to Ga or In), ωB97M-V is off by a mean of 10 kJ/mol (3.1%), and passes the marks that were set beforehand."], "members": [{"member": "BH2(OiPr)", "ωB97M-V": 596.3, "PBE0-D3(BJ)": 575.2, "r²SCAN-D4": 563.1, "ωB97M(2)": 597.8, "CCSD(T)": 594.7}, {"member": "AlH2(OiPr)", "ωB97M-V": 492.9, "PBE0-D3(BJ)": 461.3, "r²SCAN-D4": 461.2, "ωB97M(2)": 493.4, "CCSD(T)": 495.3}, {"member": "GaH2(OiPr)", "ωB97M-V": 394.7, "PBE0-D3(BJ)": 380.5, "r²SCAN-D4": 379.6, "ωB97M(2)": 408.0, "CCSD(T)": 412.0}, {"member": "InH2(OiPr)", "ωB97M-V": 332.3, "PBE0-D3(BJ)": 315.5, "r²SCAN-D4": 313.9, "ωB97M(2)": 341.8, "CCSD(T)": 343.0}, {"member": "PH2(OiPr)", "ωB97M-V": 337.9, "PBE0-D3(BJ)": 318.0, "r²SCAN-D4": 306.3, "ωB97M(2)": 341.4, "CCSD(T)": 336.6}, {"member": "AsH2(OiPr)", "ωB97M-V": 276.5, "PBE0-D3(BJ)": 267.1, "r²SCAN-D4": 258.9, "ωB97M(2)": 288.6, "CCSD(T)": 283.6}, {"member": "SbH2(OiPr)", "ωB97M-V": 269.2, "PBE0-D3(BJ)": 258.9, "r²SCAN-D4": 253.1, "ωB97M(2)": 280.4, "CCSD(T)": 278.1}, {"member": "BiH2(OiPr)", "ωB97M-V": 229.2, "PBE0-D3(BJ)": 221.8, "r²SCAN-D4": 218.1, "ωB97M(2)": 240.9, "CCSD(T)": 240.4}], "agreement": {"margin": 4.0, "all methods": {"on_each_member's_sign": {"agree": 8, "disagree": 0}, "on_each_pair's_order": {"agree": 27, "disagree": 1}}, "PBE0-D3(BJ) against ωB97M-V": {"on_each_member's_sign": {"agree": 8, "disagree": 0}, "on_each_pair's_order": {"agree": 27, "disagree": 0, "too_close_to_tell": 1}, "mean_difference": -16.3, "mean_absolute_difference_as_percent_of_the_mean_size": 4.5, "mean_absolute_difference_in_changes_between_members_as_percent_of_their_mean_size": 6.4}, "r²SCAN-D4 against ωB97M-V": {"on_each_member's_sign": {"agree": 8, "disagree": 0}, "on_each_pair's_order": {"agree": 27, "disagree": 1}, "mean_difference": -21.8, "mean_absolute_difference_as_percent_of_the_mean_size": 6.0, "mean_absolute_difference_in_changes_between_members_as_percent_of_their_mean_size": 7.0}, "ωB97M(2) against ωB97M-V": {"on_each_member's_sign": {"agree": 8, "disagree": 0}, "on_each_pair's_order": {"agree": 27, "disagree": 0, "too_close_to_tell": 1}, "mean_difference": 7.91, "mean_absolute_difference_as_percent_of_the_mean_size": 2.2, "mean_absolute_difference_in_changes_between_members_as_percent_of_their_mean_size": 4.2}, "CCSD(T) against ωB97M-V": {"on_each_member's_sign": {"agree": 8, "disagree": 0}, "on_each_pair's_order": {"agree": 27, "disagree": 1}, "mean_difference": 6.84, "mean_absolute_difference_as_percent_of_the_mean_size": 2.1, "mean_absolute_difference_in_changes_between_members_as_percent_of_their_mean_size": 5.5}}}, {"quantity": "the length of the bond that breaks, in Å", "methods_and_checks": ["Relaxed in PBE0-D3(BJ), in the DFT code. On 33 measured gas-phase bond lengths, PBE0-D3(BJ) is off by a mean of 0.009 Å (0.5%), and passes the marks that were set beforehand."], "members": [{"member": "BH2(OiPr)", "PBE0-D3(BJ)": 1.337}, {"member": "AlH2(OiPr)", "PBE0-D3(BJ)": 1.687}, {"member": "GaH2(OiPr)", "PBE0-D3(BJ)": 1.774}, {"member": "InH2(OiPr)", "PBE0-D3(BJ)": 1.987}, {"member": "PH2(OiPr)", "PBE0-D3(BJ)": 1.631}, {"member": "AsH2(OiPr)", "PBE0-D3(BJ)": 1.781}, {"member": "SbH2(OiPr)", "PBE0-D3(BJ)": 1.957}, {"member": "BiH2(OiPr)", "PBE0-D3(BJ)": 2.062}]}]}